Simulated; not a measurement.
{"formula": "Fr2AgCl4", "space_group": "P4/mmm", "property": "electric field gradients and quadrupole couplings", "method": {"name": "r²SCAN+rVV10", "program": "dft", "known_error": "In our tests on 74 crystals, none a known magnet or with a U, 83 quadrupole couplings lay typically 10% from the measured ones, but small ones can be far off, and in four salts with nearly degenerate d orbitals Fe's Mössbauer splittings were mostly 1.6 to 3 times too large."}, "notes": ["The gradients are for atoms at rest. Vzz is the tensor's principal value of largest size. A coupling is the size of eQVzz/h, for the isotope's tabulated quadrupole moment Q (Stone, IAEA, INDC(NDS)-0833, 2021).", "We haven't compared a gradient at Fr with measurement, so the known error doesn't cover it.", "The gradients are those of the magnetic state, whose order, uneven filling of the orbitals or slight distortion can give a site a gradient or an asymmetry that the structure's symmetry forbids. Where it makes a site's atoms differ, the largest is given. An NQR line leaves out the hyperfine field of that order, which would split it.", "The values leave out spin–orbit coupling.", "The remaining notes are on the crystal's structure and ground state.", "Nearly all the compounds of Fr from which the hull is built are copies of like elements' compounds, so a missing competing phase is likelier than usual.", "Without a U, the gap in r²SCAN+rVV10 of a compound with moments on an open d shell can be several times too narrow.", "r²SCAN+rVV10 can choose the wrong magnetic order, or give one to a crystal that really has none."], "values": {"sites": {"Fr": {"Vzz_1e21_V_per_m2": 7.22, "asymmetry": 0.36}, "Ag": {"Vzz_1e21_V_per_m2": 5.53, "asymmetry": 0.0}, "Cl": {"Vzz_1e21_V_per_m2": 15.0, "asymmetry": 0.19, "Vzz_axis": "at right angles to c (towards a neighbouring Ag)", "isotope": "35Cl", "quadrupole_coupling_size_MHz": 29.7, "highest_NQR_line_MHz": 14.9}}}, "structure": {"cell": {"a": 7.764, "c": 4.562}, "sites": [["Fr", "2e", 0, 0.5, 0.5], ["Ag", "1a", 0, 0, 0], ["Cl", "4j", 0.2225, 0.2225, 0]], "relaxed_in": "r²SCAN+rVV10", "starting_structure": "a guess, made by putting other elements into another crystal's structure, with its cell estimated from like compounds, by learned potentials and a fit to DFT's volumes"}, "ground_state": {"method": "r²SCAN+rVV10", "program": "dft", "energy_above_hull_meV_per_atom": 81, "magnetic_order": "antiferromagnetic"}, "notes_on_the_results": {"notes": ["By Löwdin's projections, Cl's p orbital along the axis of Vzz holds 1.71 electrons, and the two across it 1.96 each on average. These counts move charge from anions to cations, so they compare only between sites with like neighbours, and to about 0.03 electron. In our tests such counts followed large changes of a gradient, but not always those of about 10%."]}, "run_times": {"this_property": ["r²SCAN+rVV10 single point with electric field gradients (14 atoms, 4×4×4 k-mesh, spin-polarised): 37 s on 16 vCPUs (Intel Xeon).", "r²SCAN+rVV10 single point (14 atoms, 4×4×4 k-mesh, spin-polarised): 30 s on 16 vCPUs (Intel Xeon).", "Together these used 18 vCPU-minutes."]}}